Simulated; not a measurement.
{"formula": "RbFeMo2O8", "space_group": "P-3m1", "property": "the electronic and static permittivities, Born charges and optical vibrations at Γ", "method": {"name": "the dielectric response, starting from the crystal as relaxed in r²SCAN+rVV10", "program": "our DFT code", "run_in": "r²SCAN+rVV10, with HSE06's ε∞", "as_run": ["Our DFT code calculated the vibrations at Γ and the Born charges in r²SCAN+rVV10, from the forces and the Berry phases with atoms moved, for the relaxed crystal, in its magnetic order and averaged over that order's domains. Perturbation theory here doesn't take that functional with spin, so the electronic permittivity is HSE06's, on the same structure. In our tests HSE06's electronic permittivity was 5% below the measured one in MnO, and 7 to 25% below PBEsol+U's in four oxides."], "by_quantity": ["birefringence: HSE06, on the structure from r²SCAN+rVV10, of the electrons alone, at long wavelengths; in size", "electronic permittivity: HSE06, on the structure from r²SCAN+rVV10", "refractive index: HSE06, on the structure from r²SCAN+rVV10, of the electrons alone, at long wavelengths"], "in_general": "Perturbation theory gives the electronic permittivity and, except in most magnets, the Born charges. Where it can't take the ground state's functional, another stands in. Harmonic vibrations give the ions' part. Against measurements, r²SCAN's electronic permittivity was typically 5% off (HSE06's 2%), at worst 31% high or 66% low, and the top frequency 3%. Across 120 crystals, r²SCAN's static permittivity was typically 4% off below 20, and 21% above. Our DFT code gives the electrons' response and force constants. A repeat uses VASP. Our own scripts take slopes where runs give only forces or Berry phases, impose symmetry and sum rules, find the modes, and apply Gonze and Lee's formulas."}, "notes": ["Our DFT code calculated the vibrations at Γ and the Born charges in r²SCAN+rVV10, from the forces and the Berry phases with atoms moved, for the relaxed crystal, in its magnetic order and averaged over that order's domains. Perturbation theory here doesn't take that functional with spin, so the electronic permittivity is HSE06's, on the same structure. In our tests HSE06's electronic permittivity was 5% below the measured one in MnO, and 7 to 25% below PBEsol+U's in four oxides."], "caution": "Some of these results are doubtful; see the notes after them.", "structure": {"cell": {"a": 5.681, "c": 7.297}, "sites": [["Rb", "1a", 0, 0, 0], ["Fe", "1b", 0, 0, 0.5], ["Mo", "2d", "1/3", "2/3", 0.2619], ["O", "2d", "1/3", "2/3", 0.0257], ["O", "6i", 0.1618, 0.8382, 0.3385]], "relaxed_in": "r²SCAN+rVV10", "starting_structure": "a calculated one from the Materials Project"}, "values": {"electronic_permittivity": "3.31 (in HSE06, on the structure from r²SCAN+rVV10)", "static_permittivity": null, "refractive_index": "1.819 (in HSE06, on the structure from r²SCAN+rVV10)", "birefringence": "0.103 (in HSE06, on the structure from r²SCAN+rVV10)", "lowest_optical_vibration_at_Γ_in_cm⁻¹": "-50 (in r²SCAN+rVV10)", "highest_vibration_at_Γ_without_the_longitudinal_shift_in_cm⁻¹": "979 (in r²SCAN+rVV10)", "highest_vibration_at_Γ_with_the_longitudinal_shift_in_cm⁻¹": 979}, "notes_on_the_results": {"notes": ["Electronic permittivity ε∞, with the ions held: 3.43 in the plane of a and b and 3.06 along c, with a mean of 3.31. Well below the gap and above the vibrations, the mean gives a refractive index of 1.819, and the birefringence is 0.103, with the lower index for a field along c.", "Born charges in e, as means over directions: Rb +1.27, Fe +5.43 (principal values +4.30, +5.99 and +5.99), Mo +4.43 (principal values +3.80, +4.74 and +4.74), O1 −1.34 (principal values −2.71, −0.66 and −0.66), O2 −2.15 (principal values −4.78, −0.84 and −0.82).", "The static permittivity is too unsure to count as a result. A vibration at Γ is imaginary, at 50i cm⁻¹, so in r²SCAN+rVV10 the crystal would distort, unless zero-point motion or heat holds it. The ions' response holds only at a minimum. Moving the atoms along the vibration at 50i cm⁻¹ would lower the space group to P-3. As calculated, the static permittivity would be 10.6 in the plane of a and b and 5.61 along c, with a mean of 8.96.", "Optical vibrations at Γ, without the longitudinal shift, run from 50i to 979 cm⁻¹, and number 33. The lowest one's kinetic energy is 100% O, and the highest one's 100% O. With the field that a long polar wave brings, the polar vibrations reach 970 cm⁻¹ at most, so the highest frequency is still the 979 of one that isn't polar.", "By site, the lowest vibration's kinetic energy is 100% O2.", "For comparison, the crystal was relaxed again and calculated wholly in PBEsol, with a U of 3.5 eV on Fe and 4.38 eV on Mo, without dispersion forces. Its volume there is 3.2% larger. That gives a mean electronic permittivity of 3.72 and a static one of 9.65, with the lowest vibration at 16 cm⁻¹."], "on_the_method": {"caveats": ["The static permittivity is too unsure to count as a result. A vibration at Γ is imaginary, at 50i cm⁻¹, so in r²SCAN+rVV10 the crystal would distort, unless zero-point motion or heat holds it."]}}, "run_times": {"this_calculation": ["Our DFT code, r²SCAN+rVV10 finite-difference Γ-point phonons with their ground state (24 atoms, 45 k-points, spin-polarised): 75 min on 16 vCPUs (AMD EPYC).", "Our DFT code, r²SCAN+rVV10 single point with Berry-phase polarisation, 23 runs (24 atoms, 5×5×5 k-mesh, spin-polarised): 1.9 to 5.3 min each on 16 vCPUs, summing to 77 min.", "Our DFT code, HSE06 single point (24 atoms, 12 k-points, spin-polarised): 48 s on 16 vCPUs (Intel Xeon).", "Our DFT code, HSE06 DFPT permittivity and Born charges with their ground state (24 atoms, 12 k-points, spin-polarised): 9.1 min on 32 vCPUs (AMD EPYC).", "Our DFT code, PBEsol+U single point (24 atoms, 24 k-points, spin-polarised): 12 s on 4 vCPUs (AMD EPYC).", "Our DFT code, PBEsol+U single point (24 atoms, 108 k-points, spin-polarised): 11 s on 16 vCPUs (Intel Xeon).", "Our DFT code, PBEsol+U relaxation (24 atoms, 24 k-points, spin-polarised, 7 steps): 8 s on 16 vCPUs (AMD EPYC).", "Our DFT code, PBEsol+U single point with band energies, 2 runs (24 atoms, 108 k-points, spin-polarised): 21 s (bands at 41 k-points) and 81 s (bands at 75 k-points) on 16 vCPUs.", "Our DFT code, PBEsol+U DFPT Γ-point phonons, permittivity and Born charges with their ground state (24 atoms, 45 k-points, 96-point k-mesh for the field's response in a reduced basis, spin-polarised): 37 min on 16 vCPUs (Intel Xeon).", "Together these used 56 vCPU-hours."]}}